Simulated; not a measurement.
{"material": "amorphous SiO₂/largely crystalline HfO₂ with an oxide layer of 75% Ba and 25% Y", "family": "dipole layers between amorphous silica and largely crystalline hafnia", "design": {"dopant": "Ba", "codopant": "Y", "share": 25}, "added_cations_1e14_per_cm2": {"Ba": 5.44, "Y": 1.81}, "method": "Learned potentials made this structure. NEP89 quenched the two films, and PET-MAD relaxed them, and then, with every mass set to 25 u, melted the middle of the stack at 5000 K, held it at 3200 K for 4.5 ps, cooled it to 1400 K in 9 ps and then to 100 K, and relaxed it. r²SCAN at 500 eV (PAW, Γ point, dipole correction) then relaxed it for up to 12 steps, towards 0.12 eV/Å. Atoms tagged 0 stayed where the potentials put them, and those tagged 2 moved as one body. The undoped stacks' and crystalline oxides' values were calculated beforehand in the DFT code, with the same PAW files. A threshold shift is the vacuum step of a blank, which is the same stack with a layer of HfO₂, less this stack's.", "check_against_measurements": "This method missed its check: for six elements, differences between mean shifts were 0.32 V off, where 0.25 was allowed and predicting no change gives 0.44. That supports a large change's direction, and not its size. The other quantities are unchecked. No measured shift was compared for Ba. Measured with Y alone, in other stacks: −0.14 V for 0.1 nm of its oxide, and −0.22 V for 0.7 nm (Zheng et al., IEEE Transactions on Electron Devices, 2022).", "limits": "There is no silicon channel, gate metal or fixed charge, and the layer was put at the interface by hand. The potentials have no explicit long-range electrostatics. PET-MAD's energies favour large dipoles more than r²SCAN's do, so it probably exaggerates differences between layers. The slab's free faces can set its gap. The melt's height is fixed by an assumed volume for each oxide, which the added thickness mostly repeats.", "note": "This is one small glass. Its step scatters from glass to glass by 0.6 to 1.2 V, depending on the layer, so only the mean of many is a prediction. A state's shares are as the DFT code divides it among the atoms, and another division would give other shares.", "zero_of_the_shifts": "The blank only adds HfO₂ to HfO₂, which should shift nothing, yet its vacuum step lies 0.26 ± 0.05 V from that of the stack with no layer, for an unknown cause. So the zero of these shifts is unsure by about that much, and those from the blank were mostly more negative than the measured ones.", "threshold_shift_of_all_cells_V": {"mean": -1.22, "standard_error": 0.086, "cells": 128, "mean_from_the_stack_with_no_layer": -0.955}, "r2SCAN": {"vacuum_step_hafnia_less_silica_eV": -0.074, "slab_gap_eV": 3.407, "highest_filled_state_shares": {"O": 0.94, "Si": 0.0, "Hf": 0.01, "Ba": 0.02, "Y": 0.03}, "lowest_empty_state_shares": {"O": 0.63, "Si": 0.15, "Hf": 0.02, "Ba": 0.14, "Y": 0.07}, "threshold_shift_V": -0.902, "largest_force_left_eV_per_angstrom": 0.076, "dopants": {"Ba": {"effective_coordination_number": 5.16, "oxygen_bond_angstrom": 2.692, "share_of_its_oxygens_on_Si": 0.48, "share_of_its_oxygens_on_Hf": 0.48}, "Y": {"effective_coordination_number": 4.33, "oxygen_bond_angstrom": 2.22, "share_of_its_oxygens_on_Si": 0.33, "share_of_its_oxygens_on_Hf": 0.44}}, "Si_O_Si_bridges": 44, "oxygens_on_one_Si": 8, "O_O_bonds": 0}, "structure_from_the_learned_potentials": {"cell_angstrom": [10.5, 10.5, 30.0], "elements": "O O O O O O Si O Si Si Si O O O O O Si Si Si O O O O O O Si Si Si O O O Si O O O O Si O O O O Si O O O O Si Si O O Si Si O O Si O O O O O Si Si Si Si O O O Si O O O Si O O Hf O O Hf O Hf O O O Hf O Hf O O O O Hf O Hf Hf Hf Hf O O O O O O Hf O O O Hf O Hf O O O O Hf O O Hf Hf O O O Hf O O Hf O Hf O O O Hf Hf O O O Hf Hf O O O O Hf O O Ba O O O Ba Ba Y Ba Ba O O Ba O O Y O O", "tags": "10111001101101000101001001100010000101111001000010001111001111100101010121112212222122111221211121121122211112112222121221122112211122122111222111111111111111111", "positions_angstrom": [[8.092, 2.687, 9.922], [5.072, 6.774, 6.652], [5.122, 6.392, 10.322], [7.683, 4.535, 11.657], [1.128, 8.128, 12.121], [7.881, 7.636, 6.315], [1.552, 8.604, 6.658], [5.91, 8.652, 11.053], [4.655, 4.974, 9.661], [4.148, 9.952, 6.49], [8.306, 0.151, 11.816], [3.813, 3.901, 10.581], [2.979, 3.093, 6.56], [5.218, 9.392, 15.982], [3.766, 5.393, 8.382], [9.77, 1.144, 8.747], [4.413, 2.364, 6.791], [6.081, 8.873, 12.677], [8.202, 1.289, 9.151], [3.513, 2.427, 12.702], [1.189, 4.68, 8.141], [5.832, 3.13, 6.483], [1.061, 0.188, 12.709], [2.469, 7.542, 7.522], [9.342, 5.638, 5.594], [0.923, 6.554, 11.799], [4.101, 9.792, 14.865], [9.357, 4.074, 6.041], [6.7, 7.83, 8.507], [0.802, 9.751, 7.521], [1.106, 6.448, 10.152], [0.252, 5.694, 9.002], [4.373, 0.968, 5.943], [9.897, 6.681, 8.002], [2.63, 5.498, 6.059], [7.801, 6.868, 10.54], [3.447, 0.871, 8.944], [5.88, 2.552, 11.453], [0.767, 9.931, 10.146], [6.101, 4.245, 9.457], [9.803, 6.155, 12.175], [7.42, 2.819, 6.763], [1.883, 1.278, 8.761], [3.825, 0.938, 14.93], [0.444, 3.66, 5.953], [4.423, 2.023, 8.379], [1.805, 4.212, 6.684], [0.62, 0.262, 8.76], [7.06, 10.184, 12.793], [3.784, 10.035, 8.083], [9.432, 7.019, 6.462], [6.34, 7.835, 6.929], [4.658, 9.344, 13.372], [9.613, 4.938, 9.913], [6.368, 7.453, 10.074], [4.138, 3.604, 15.002], [8.34, 2.939, 5.355], [7.462, 1.465, 7.696], [6.598, 7.579, 13.445], [3.775, 1.086, 10.535], [4.264, 2.46, 11.295], [8.707, 5.662, 11.069], [3.266, 2.432, 14.348], [3.541, 6.37, 7.107], [8.438, 3.956, 7.439], [7.757, 0.176, 10.221], [2.795, 9.296, 5.785], [6.936, 3.488, 10.649], [5.598, 9.187, 6.365], [9.361, 9.4, 11.834], [0.24, 7.899, 5.918], [0.481, 9.571, 11.728], [7.758, 3.135, 22.627], [7.105, 2.971, 19.287], [0.309, 6.637, 20.6], [9.442, 6.734, 19.104], [7.757, 10.136, 22.628], [3.919, 1.381, 23.124], [1.418, 8.354, 20.952], [1.253, 6.63, 24.219], [7.801, 1.383, 24.584], [10.285, 6.632, 22.826], [10.284, 3.132, 22.828], [5.503, 3.293, 20.511], [2.548, 4.881, 24.596], [1.254, 3.13, 24.22], [4.183, 4.946, 20.978], [1.827, 3.86, 17.94], [7.021, 0.066, 19.383], [7.801, 4.883, 24.582], [6.508, 3.13, 24.214], [1.476, 4.778, 20.614], [9.171, 4.882, 23.112], [2.866, 4.972, 19.165], [5.634, 7.867, 17.396], [5.5, 10.0, 20.502], [0.107, 1.381, 24.64], [8.594, 4.724, 17.226], [6.847, 6.561, 18.815], [5.361, 1.38, 24.645], [4.762, 1.379, 20.894], [1.483, 1.482, 20.396], [1.254, 10.13, 24.22], [0.107, 4.882, 24.642], [2.507, 6.634, 22.638], [4.438, 3.572, 18.847], [8.309, 4.952, 19.191], [6.721, 4.942, 20.714], [0.404, 3.06, 20.76], [10.284, 10.13, 22.829], [9.797, 3.174, 19.091], [9.471, 1.39, 20.994], [5.032, 10.131, 22.832], [6.508, 6.63, 24.213], [2.548, 1.384, 24.597], [5.36, 8.38, 24.645], [2.855, 8.291, 19.494], [9.171, 1.381, 23.112], [1.784, 9.818, 18.95], [2.506, 3.135, 22.637], [7.758, 6.635, 22.627], [5.626, 6.584, 20.532], [9.479, 4.923, 20.998], [2.549, 8.383, 24.594], [3.92, 8.38, 23.123], [9.552, 10.076, 19.022], [8.261, 8.456, 19.276], [5.361, 4.881, 24.645], [7.8, 8.382, 24.582], [8.517, 1.802, 17.115], [0.466, 10.163, 20.486], [8.466, 1.432, 19.037], [0.106, 8.38, 24.642], [5.032, 3.131, 22.832], [6.715, 8.332, 20.626], [6.508, 10.13, 24.214], [9.172, 8.381, 23.112], [1.655, 2.462, 14.488], [4.574, 9.391, 18.779], [4.2, 8.341, 21.056], [5.032, 6.63, 22.831], [3.919, 4.88, 23.124], [2.506, 10.137, 22.638], [1.708, 6.698, 19.002], [0.627, 2.716, 12.103], [9.748, 9.242, 15.071], [5.464, 6.436, 16.139], [2.712, 9.054, 15.158], [8.67, 7.074, 14.959], [7.709, 0.045, 15.53], [0.992, 10.447, 14.98], [6.036, 3.984, 16.746], [2.979, 1.341, 18.046], [4.283, 6.705, 18.885], [9.469, 8.394, 21.009], [4.012, 6.321, 13.941], [8.922, 1.497, 12.368], [1.854, 5.608, 12.646], [10.466, 3.116, 16.952], [0.823, 1.223, 16.745], [7.514, 8.546, 17.333]]}, "structure_after_r2SCAN": {"cell_angstrom": [10.5, 10.5, 30.0], "elements": "O O O O O O Si O Si Si Si O O O O O Si Si Si O O O O O O Si Si Si O O O Si O O O O Si O O O O Si O O O O Si Si O O Si Si O O Si O O O O O Si Si Si Si O O O Si O O O Si O O Hf O O Hf O Hf O O O Hf O Hf O O O O Hf O Hf Hf Hf Hf O O O O O O Hf O O O Hf O Hf O O O O Hf O O Hf Hf O O O Hf O O Hf O Hf O O O Hf Hf O O O Hf Hf O O O O Hf O O Ba O O O Ba Ba Y Ba Ba O O Ba O O Y O O", "tags": "10111001101101000101001001100010000101111001000010001111001111100101010121112212222122111221211121121122211112112222121221122112211122122111222111111111111111111", "positions_angstrom": [[8.066, 2.672, 9.939], [5.072, 6.774, 6.652], [5.107, 6.385, 10.321], [7.685, 4.538, 11.648], [1.134, 8.139, 12.112], [7.881, 7.636, 6.315], [1.552, 8.604, 6.658], [5.788, 8.759, 10.843], [4.653, 4.972, 9.658], [4.148, 9.952, 6.49], [8.273, 0.102, 11.763], [3.789, 3.891, 10.528], [2.979, 3.093, 6.56], [5.296, 9.578, 15.583], [3.766, 5.393, 8.382], [9.77, 1.144, 8.747], [4.413, 2.364, 6.791], [5.884, 8.927, 12.478], [8.202, 1.289, 9.151], [3.349, 2.439, 12.599], [1.189, 4.68, 8.141], [5.832, 3.13, 6.483], [1.022, 0.207, 12.749], [2.469, 7.542, 7.522], [9.342, 5.638, 5.594], [0.892, 6.575, 11.768], [4.031, 9.869, 14.618], [9.357, 4.074, 6.041], [6.7, 7.83, 8.507], [0.802, 9.751, 7.521], [1.084, 6.489, 10.122], [0.252, 5.694, 9.002], [4.373, 0.968, 5.943], [9.897, 6.681, 8.002], [2.63, 5.498, 6.059], [7.753, 6.891, 10.551], [3.447, 0.871, 8.944], [5.832, 2.593, 11.49], [0.772, 9.962, 10.162], [6.099, 4.236, 9.451], [9.768, 6.21, 12.131], [7.42, 2.819, 6.763], [1.883, 1.278, 8.761], [3.472, 0.952, 14.77], [0.444, 3.66, 5.953], [4.423, 2.023, 8.379], [1.805, 4.212, 6.684], [0.62, 0.262, 8.76], [6.999, 10.116, 12.666], [3.784, 10.035, 8.083], [9.432, 7.019, 6.462], [6.34, 7.835, 6.929], [4.489, 9.568, 13.063], [9.594, 4.948, 9.897], [6.323, 7.467, 10.055], [4.192, 3.564, 14.85], [8.34, 2.939, 5.355], [7.462, 1.465, 7.696], [6.26, 7.557, 13.175], [3.803, 1.069, 10.518], [4.218, 2.468, 11.269], [8.679, 5.688, 11.043], [3.14, 2.537, 14.239], [3.541, 6.37, 7.107], [8.438, 3.956, 7.439], [7.757, 0.142, 10.168], [2.795, 9.296, 5.785], [6.912, 3.487, 10.663], [5.598, 9.187, 6.365], [9.359, 9.387, 11.794], [0.24, 7.899, 5.918], [0.478, 9.587, 11.748], [7.876, 3.395, 22.125], [7.254, 3.229, 18.821], [0.459, 6.885, 20.102], [9.586, 6.992, 18.618], [7.875, 10.396, 22.126], [4.037, 1.641, 22.622], [1.55, 8.612, 20.459], [1.372, 6.89, 23.717], [7.92, 1.643, 24.082], [10.404, 6.892, 22.324], [10.403, 3.392, 22.326], [5.65, 3.551, 20.046], [2.667, 5.141, 24.094], [1.372, 3.39, 23.718], [4.321, 5.205, 20.487], [1.991, 4.104, 17.45], [7.148, 0.36, 18.899], [7.919, 5.143, 24.08], [6.627, 3.39, 23.712], [1.618, 5.017, 20.11], [9.289, 5.142, 22.61], [3.016, 5.22, 18.675], [5.726, 8.039, 17.009], [5.633, 10.264, 20.02], [0.226, 1.641, 24.138], [8.7, 5.03, 16.732], [6.99, 6.807, 18.4], [5.48, 1.64, 24.143], [4.878, 1.642, 20.392], [1.6, 1.731, 19.897], [1.373, 10.39, 23.718], [0.225, 5.142, 24.14], [2.626, 6.894, 22.136], [4.607, 3.832, 18.376], [8.447, 5.206, 18.721], [6.868, 5.19, 20.264], [0.519, 3.316, 20.26], [10.402, 10.39, 22.327], [9.931, 3.446, 18.576], [9.597, 1.652, 20.485], [5.15, 10.391, 22.33], [6.626, 6.89, 23.711], [2.667, 1.644, 24.095], [5.479, 8.64, 24.143], [2.979, 8.548, 19.012], [9.29, 1.641, 22.61], [1.882, 10.045, 18.434], [2.624, 3.395, 22.135], [7.877, 6.895, 22.125], [5.771, 6.832, 20.104], [9.623, 5.178, 20.498], [2.667, 8.643, 24.092], [4.039, 8.64, 22.621], [9.661, 10.326, 18.515], [8.387, 8.711, 18.819], [5.479, 5.141, 24.143], [7.919, 8.642, 24.08], [8.572, 2.117, 16.604], [0.582, 10.41, 19.978], [8.62, 1.701, 18.529], [0.225, 8.64, 24.14], [5.15, 3.391, 22.33], [6.839, 8.601, 20.152], [6.626, 10.39, 23.712], [9.29, 8.641, 22.61], [1.568, 2.884, 14.406], [4.686, 9.67, 18.316], [4.326, 8.594, 20.567], [5.151, 6.89, 22.329], [4.037, 5.14, 22.622], [2.624, 10.397, 22.136], [1.855, 6.943, 18.514], [0.542, 2.748, 12.048], [9.739, 9.227, 14.94], [5.678, 6.555, 15.807], [2.794, 8.921, 15.022], [8.488, 7.097, 14.863], [7.788, 0.227, 15.19], [1.002, 10.292, 15.025], [6.288, 3.999, 16.317], [3.146, 1.605, 17.692], [4.421, 6.966, 18.421], [9.606, 8.658, 20.512], [3.906, 6.378, 13.895], [8.834, 1.453, 12.366], [1.793, 5.563, 12.559], [10.676, 3.306, 16.41], [0.845, 1.351, 16.505], [7.582, 8.753, 16.902]]}, "run_times": ["melt and quench of 2 cells with the learned potential PET-MAD, 64 runs (161 atoms): 1,936 to 6,638 s each on 4 vCPUs (AMD EPYC, Intel Xeon).", "r²SCAN relaxation, 128 runs (161 atoms): 107 to 960 s each on 16 vCPUs (AMD EPYC, Intel Xeon).", "HSE06 single point, 4 runs (161 atoms): 423 to 945 s each on 16 vCPUs (AMD EPYC, Intel Xeon)."]}